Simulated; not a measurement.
{"formula": "Sc2Ni3Al9", "space_group": "C2/c", "property": "plasma frequency and Fermi velocity", "method": {"name": "r²SCAN", "program": "The DFT code and BoltzTraP2 26.3.1", "known_error": "In our tests on 28 metals, its plasma frequencies missed the measured ones by 13% in the median and were mostly too high, most of all in the magnets Fe and FeSn, at 1.7 and 2.6 times the measured."}, "notes": ["BoltzTraP2 interpolated the bands from 2938 irreducible k-points. The sums over the Fermi surface are at 300 K, without spin–orbit coupling. The plasma frequency is Drude's, unscreened. All electrons are taken to have one mean free path λ, which isn't calculated. Correlations that make electrons heavier are left out.", "These are the figures of the magnetic order that is given, and can change much with that order."], "caution": "The crystal's structure or ground state is in some doubt; see the notes after the results.", "structure": {"cell": {"a": 12.693, "b": 7.282, "c": 9.925, "beta": 115.07}, "sites": [["Sc", "8f", 0.1699, 0.0837, 0.2499], ["Ni", "4c", 0.25, 0.25, 0], ["Ni", "8f", 0.0858, 0.2433, 0.5006], ["Al", "4e", 0, 0.3604, 0.25], ["Al", "8f", 0.0587, 0.0768, 0.9253], ["Al", "8f", 0.1028, 0.4131, 0.0527], ["Al", "8f", 0.1088, 0.3101, 0.7482], ["Al", "8f", 0.2281, 0.4143, 0.4281]], "relaxed_in": "r²SCAN", "starting_structure": "a calculated one from the Alexandria database"}, "values": {"plasma_frequency_eV": 1.73, "rms_fermi_velocity_1e5_m_per_s": 2.01, "resistivity_times_mean_free_path_1e-16_ohm_m2": 35.8, "lowest_plasma_frequency_eV": 1.56, "highest_plasma_frequency_eV": 1.89, "resistivity_times_mean_free_path_along_best_axis_1e-16_ohm_m2": 30.3, "resistivity_times_mean_free_path_along_worst_axis_1e-16_ohm_m2": 42.9, "spin_polarisation_of_current_percent": 29}, "ground_state": {"method": "r²SCAN", "program": "dft", "energy_above_hull_meV_per_atom": 0, "magnetic_order": "ferromagnetic", "kind_of_order_is_decided_in_this_method": false}, "notes_on_the_results": {"notes": ["The plasma frequency is 1.89 eV at 3° from the normal to the ab plane, 1.71 at 3° from a and 1.56 along b, with a root mean square of 1.73.", "The resistivity times λ is 30.3 × 10⁻¹⁶ Ω m² at 2° from the normal to the ab plane, 36.6 at 2° from a and 42.9 along b, with a harmonic mean of 35.8.", "The mean plasma frequency is 1.39 eV for the majority spin and 1.03 eV for the minority spin, which add in squares. In these sums the two spins have 0.26 and 0.15 states per eV and atom, with root-mean-square velocities of 2.03 and 1.98 × 10⁵ m/s. With one relaxation time, the current's spin polarisation is 29%, in favour of the majority spin.", "The remaining notes are on the crystal's structure and ground state.", "The magnetic order is undecided, since the lowest states are too close to rank with confidence. DFT often gives a metal weak moments that the real one lacks, so this one's may not be real."]}, "run_times": {"this_property": ["r²SCAN single point with band energies, 19 runs (28 atoms, 240 k-points, spin-polarised): from 54 s (bands at 58 k-points) to 2.2 min (bands at 367 k-points) on 16 vCPUs (AMD EPYC), summing to 30 min.", "BoltzTraP2, band interpolation and Boltzmann transport, 5 runs (28 atoms, 17 bands): from 3 s (58 irreducible k-points) to 44 s (2,938 irreducible k-points) on 4 vCPUs (AMD EPYC), summing to 69 s.", "Together these used 8.0 vCPU-hours."]}}